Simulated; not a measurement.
{"formula": "OsOF5", "space_group": "Pnma", "property": "Mössbauer parameters", "of": {"nucleus": "189Os"}, "method": {"name": "r²SCAN+rVV10", "program": "dft", "known_error": "These runs use the DFT code's usual PAW data, as the ground state did."}, "notes": ["The parameters are for atoms at rest. Velocities are for the γ ray of 36.2 keV. The coupling is eQVzz, for the ground level's tabulated quadrupole moment Q of +860 mb (Stone, IAEA, INDC(NDS)-0833, 2021).", "The hyperfine field rests on the calculated magnetic order, leaves out its orbital and dipolar parts, which can be as large, and isn't given as a value. It has hardly been tested at this nucleus, and may be several times off.", "The isomer shift is against a source of ¹⁸⁹Ir, from the density at the nucleus by a straight line that is fitted to the measured shifts of 5 sites. So few sites, none of them in an alloy, make the known error itself unsure, and three of them are complex ions, which we calculated in salts of our own choice. We haven't compared this nucleus's calculated couplings with measured ones.", "Spin–orbit coupling is left out, which can move the gradients at and beside Os. In our tests it moved some heavy elements' by next to nothing, and Bi's in Bi₂Se₃ by over half.", "The gradients are those of the magnetic state, whose order, uneven filling of the orbitals or slight distortion can give a site a gradient or an asymmetry that the structure's symmetry forbids.", "The gradient at Os depends on how its open d shell is filled, which spin–orbit coupling, left out here, can change. In our tests on four salts of Fe with nearly degenerate d orbitals, the splittings were mostly 1.6 to 3 times too large.", "The remaining notes are on the crystal's structure and ground state.", "Without a U, the gap in r²SCAN+rVV10 of a compound with moments on an open d shell can be several times too narrow.", "With spin–orbit coupling a gap in r²SCAN+rVV10 is usually too narrow, so it needn't be nearer the real one than the gap without.", "The magnetic orders were compared without spin–orbit coupling, which is strong on Os, and can change which is lowest.", "r²SCAN+rVV10 can choose the wrong magnetic order, or give one to a crystal that really has none."], "caution": "The crystal's structure or ground state is in some doubt; see the notes after the results.", "structure": {"cell": {"a": 9.076, "b": 8.363, "c": 4.815}, "sites": [["Os", "4c", 0.1148, 0.25, 0.0578], ["O", "4c", 0.0037, 0.25, 0.7835], ["F", "4c", 0.235, 0.25, 0.3766], ["F", "8d", 0.0112, 0.0935, 0.2485], ["F", "8d", 0.2421, 0.0951, 0.9282]], "relaxed_in": "r²SCAN+rVV10", "starting_structure": "a calculated one from the Materials Project"}, "values": {"sites": {"Os": {"isomer_shift_mm_per_s": -1.8, "quadrupole_coupling_mm_per_s": -2.82, "Vzz_1e21_V_per_m2": -3.96, "asymmetry": 0.07, "Vzz_axis": "towards a neighbouring O", "contact_hyperfine_field_T": null}}}, "ground_state": {"method": "r²SCAN+rVV10", "program": "dft", "energy_above_hull_meV_per_atom": 0, "magnetic_order": "ferromagnetic", "kind_of_order_is_decided_in_this_method": false}, "notes_on_the_results": {"notes": ["At Os the calculation gives a contact hyperfine field of −46.8 T, counted as positive along the crystal's net spin moment.", "By Löwdin's projections in the DFT code, Os's d orbitals hold 5.18 electrons, and dxy + dx²−y² − (dxz + dyz)/2 − dz² is +0.29, with z along the axis of Vzz. These counts move charge from anions to cations, so they compare only between sites with like neighbours, and to about 0.03 electron. A positive imbalance makes Vzz more positive, but uneven p orbitals, which aren't counted, often outweigh it.", "The remaining notes are on the crystal's structure and ground state.", "The magnetic order is undecided, since the lowest states are too close to rank with confidence.", "The gap depends on the order: in r²SCAN+rVV10 and on the same k-points, another state, with opposed spins and no net moment, has a gap that is 0.05 eV wider."]}, "run_times": {"this_property": ["r²SCAN+rVV10 single point with electric field gradients (28 atoms, 108 k-points, spin-polarised): 44 s on 4 vCPUs (Intel Xeon).", "r²SCAN+rVV10 single point (28 atoms, 108 k-points, spin-polarised): 44 s on 16 vCPUs (Intel Xeon).", "Together these used 15 vCPU-minutes."]}}